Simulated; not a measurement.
{"formula": "Fe3P", "space_group": "I-4", "property": "the elastic constants, and the bulk, shear and Young's moduli", "method": {"name": "small strains, starting from the crystal as relaxed in revPBE+D3", "program": "our DFT code", "run_in": "revPBE+D3", "as_run": ["Our DFT code strained the relaxed crystal, in revPBE+D3."], "in_general": "The cell is strained slightly along each independent direction, its atoms are relaxed, and the elastic constants are read from the stresses, in the ground state's own method and magnetic order. The moduli are Hill's means for a dense polycrystal at 0 K. They say how a perfect crystal gives at first, and nothing of when it yields or breaks. Our DFT code, VASP or ABINIT gives the forces and stresses, and our own scripts fit the constants to them. Outside our DFT code they also relax the atoms, and they correct VASP's stress for its cutoff."}, "notes": ["Our DFT code strained the relaxed crystal, in revPBE+D3."], "values": {"bulk_modulus_in_GPa": 212, "shear_modulus_in_GPa": 92, "Young's_modulus_in_GPa": 241}, "structure": {"cell": {"a": 8.901, "c": 4.315}, "sites": [["Fe", "8g", 0.0303, 0.1381, 0.2385], ["Fe", "8g", 0.0786, 0.6058, 0.0171], ["Fe", "8g", 0.1723, 0.7203, 0.4925], ["P", "8g", 0.0434, 0.2092, 0.7425]], "relaxed_in": "revPBE+D3", "starting_structure": "a calculated one from the Materials Project"}, "notes_on_the_results": {"notes": ["Elastic constants in GPa (atoms relaxed under strains of about 2%, x along a and y in the plane of a and b): C₁₁ = 294, C₁₂ = 183, C₁₃ = 148, C₃₃ = 357, C₄₄ = 105, C₆₆ = 116, C₁₆ = 15.5.", "A polycrystal, by Hill's mean: bulk modulus 212 GPa, shear modulus 91.9 GPa, Young's modulus 241 GPa, Poisson's ratio 0.31."]}, "run_times": {"this_calculation": ["Our DFT code, revPBE+D3 relaxation in a fixed cell for the elastic constants, 5 runs (16 atoms, 11×11×11 k-mesh, spin-polarised): from 2.5 min (3 steps) to 52 min (6 steps) on 16 vCPUs, summing to 2.7 h."]}}